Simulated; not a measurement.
{"formula": "Au2SnS3", "space_group": "Cmc2_1", "property": "Seebeck coefficient against doping and temperature", "of": {"carriers": "holes"}, "method": {"name": "Boltzmann equation at a constant relaxation time, on HSE06's bands with spin–orbit coupling, as our own script fitted them to its levels and r²SCAN's", "program": "The DFT code and BoltzTraP2 26.3.1", "known_error": "In our only tests with gaps over 1 eV in r²SCAN, on three oxides and TiCoSb, whose gaps reach 2.2 eV, it fell short of all 14 measured coefficients, typically by a third."}, "notes": ["BoltzTraP2 interpolated the bands from 203 k-points that symmetry leaves distinct, and misses further points near the edges by about 1 meV.", "Each mass is that of one parabolic band with as many holes and the same conductivity or Seebeck coefficient.", "The values without an axis are for grains of all orientations side by side.", "While one sign of carrier conducts, the coefficient depends on how the relaxation time changes with energy, and not on its length. The second set of values has scattering in proportion to the density of states, which in doped crystals missed measurements by more, nearly always falling short, and sometimes had the wrong sign.", "The highest power factor is sought among the dopings of 10¹⁷ to 10²¹ per cm³ that give the coefficient the carriers' own sign, and leave the Fermi level within 0.5 eV of the gap.", "Doping only moves the Fermi level in the static crystal's bands, which is crude at 10²¹ per cm³. Phonon drag and polarons are left out, and whether the crystal can be so doped or so heated isn't calculated.", "The remaining notes are on the crystal's structure and ground state.", "The gap in r²SCAN+rVV10 is typically 20 to 30% too narrow, by our tests."], "caution": "Some of these results are doubtful; see the notes after them.", "values": {"net_doping_per_cm3": [1e+18, 1e+19, 1e+20, 1e+21], "seebeck_coefficient_microvolt_per_K": {"300 K": [469, 275, 108, 31], "600 K": [564, 367, 183, 61], "900 K": [624, 427, 236, 92]}, "seebeck_coefficient_with_scattering_by_density_of_states_microvolt_per_K": {"300 K": [415, 224, 69, -22], "600 K": [504, 308, 125, -9], "900 K": [556, 358, 167, 13]}, "seebeck_coefficient_by_axis_microvolt_per_K": {"a": {"300 K": [463, 269, 102, 12], "600 K": [551, 354, 167, 29], "900 K": [601, 404, 211, 56]}, "b": {"300 K": [471, 276, 108, 17], "600 K": [563, 366, 180, 44], "900 K": [617, 420, 228, 75]}, "c": {"300 K": [473, 278, 112, 42], "600 K": [572, 376, 192, 77], "900 K": [638, 441, 251, 107]}}, "conductivity_over_relaxation_time_1e18_per_ohm_m_s": {"300 K": [0.035, 0.35, 3.3, 22], "600 K": [0.032, 0.32, 3.0, 20], "900 K": [0.028, 0.28, 2.7, 19]}, "conductivity_over_relaxation_time_by_axis_1e18_per_ohm_m_s": {"a": {"300 K": [0.033, 0.33, 3.0, 14], "600 K": [0.028, 0.28, 2.6, 12], "900 K": [0.023, 0.23, 2.1, 11]}, "b": {"300 K": [0.019, 0.19, 1.8, 11], "600 K": [0.018, 0.18, 1.7, 10], "900 K": [0.015, 0.15, 1.4, 9.1]}, "c": {"300 K": [0.052, 0.52, 5.0, 41], "600 K": [0.049, 0.49, 4.8, 39], "900 K": [0.046, 0.46, 4.4, 36]}}, "undoped_seebeck_coefficient_microvolt_per_K": {"900 K": -169}, "undoped_seebeck_coefficient_with_scattering_by_density_of_states_microvolt_per_K": {"900 K": 270}, "undoped_seebeck_coefficient_by_axis_microvolt_per_K": {"a": {"900 K": -108}, "b": {"900 K": -670}, "c": {"900 K": 203}}, "undoped_conductivity_over_relaxation_time_1e18_per_ohm_m_s": {"900 K": 4.5e-05}, "undoped_conductivity_over_relaxation_time_by_axis_1e18_per_ohm_m_s": {"a": {"900 K": 3.5e-05}, "b": {"900 K": 4.5e-05}, "c": {"900 K": 5.5e-05}}, "undoped_carriers_of_each_sign_per_cm3": {"900 K": 720000000000000.0}, "fermi_level_below_the_valence_band_top_eV": {"300 K": [-0.08, -0.01, 0.08, 0.33], "600 K": [-0.21, -0.09, 0.05, 0.31], "900 K": [-0.37, -0.19, 0.0, 0.28]}, "conductivity_mass_in_electron_masses": {"300 K": [0.81, 0.81, 0.86, 1.3], "600 K": [0.88, 0.89, 0.93, 1.4], "900 K": [1.0, 1.0, 1.1, 1.5]}, "seebeck_mass_in_electron_masses": {"300 K": [0.83, 0.83, 0.86, 1.0], "600 K": [0.87, 0.87, 0.89, 1.0], "900 K": [0.92, 0.92, 0.94, 1.1]}, "highest_power_factor_over_relaxation_time_1e10_W_per_m_K2_s": {"300 K": 3.9, "600 K": 11, "900 K": 18}, "doping_at_that_power_factor_per_cm3": {"300 K": 6e+19, "600 K": 2e+20, "900 K": 4e+20}, "seebeck_coefficient_at_that_power_factor_microvolt_per_K": {"300 K": 136, "600 K": 141, "900 K": 147}, "gap_of_these_bands_eV": 1.92}, "structure": {"cell": {"a": 11.494, "b": 8.135, "c": 6.391}, "sites": [["Au", "8b", 0.1495, 0.0057, 0], ["Sn", "4a", 0, 0.3532, 0.3381], ["S", "4a", 0, 0.3658, 0.7202], ["S", "8b", 0.1757, 0.2013, 0.2564]], "relaxed_in": "r²SCAN+rVV10", "starting_structure": "a calculated one from the Alexandria database"}, "ground_state": {"method": "r²SCAN+rVV10", "program": "dft", "energy_above_hull_meV_per_atom": 94, "magnetic_order": "none"}, "notes_on_the_results": {"notes": ["The bands are r²SCAN's, corrected by a fit to HSE06's own levels at 38 k-points. Near the edges the fit misses a point that is left out of it by about 3 meV, on average.", "The bands have a gap of 1.92 eV, against a gap of 1.34 eV in r²SCAN with spin–orbit coupling.", "Within 0.3 eV of their top, the valence bands have maxima at Γ (one valley).", "The undoped values hang on the gap, and the coefficient above all on the assumption that electrons and holes have the same relaxation time. At 900 K the two sets disagree even in its sign, so the bands alone don't settle it. At 900 K they hold only for a perfect crystal, since a real one's defects can outnumber so few carriers. At 900 K the coefficient can be tens of μV/K off, since the sums count no state over 18 kT from the Fermi level. At 300 and 600 K the gap is too wide for the sums to give them.", "The remaining notes are on the crystal's structure and ground state.", "The crystal's relaxation moved far from the starting structure.", "Learned potentials relaxed some other structures of this formula and put them higher, and DFT didn't calculate them, so one may still be lower."]}, "run_times": {"this_property": ["r²SCAN single point, 2 runs (12 atoms): 11 s (36 k-points) and 27 s (144 k-points) on 4 vCPUs (AMD EPYC).", "r²SCAN single point with band energies, 5 runs (12 atoms, 36 k-points): from 13 s (bands at 7 k-points) to 29 s (bands at 56 k-points) on 4 vCPUs (AMD EPYC), summing to 88 s.", "r²SCAN+SOC single point with band energies, 6 runs (12 atoms, 36 k-points): from 7 s (bands at 2 k-points) to 98 s (bands at 109 k-points) on 16 vCPUs, summing to 3.2 min.", "Gaussian-process model of a hybrid's correction to the bands, 3 runs: 1 to 2 s each on 4 vCPUs (AMD EPYC), summing to 4 s.", "HSE06+SOC single point with band energies, 4 runs (12 atoms, 3×3×3 k-mesh, light settings): from 1.9 min (bands at 9 k-points) to 3.9 min (bands at 6 k-points) on 32 vCPUs (Intel Xeon), summing to 10 min.", "BoltzTraP2, band interpolation and Boltzmann transport (12 atoms, 12 bands, 203 irreducible k-points): 6 s on 4 vCPUs (AMD EPYC).", "BoltzTraP2, band interpolation and search for valleys (12 atoms, 12 bands, 203 irreducible k-points): 3 s on 4 vCPUs (AMD EPYC).", "Together these used 6.5 vCPU-hours."]}}